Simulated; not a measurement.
{"formula": "Y6RhBr10", "space_group": "P-1", "property": "electric field gradients and quadrupole couplings", "method": {"name": "r²SCAN+rVV10", "program": "dft", "known_error": "In our tests on 74 crystals, none a known magnet or with a U, 83 quadrupole couplings lay typically 10% from the measured ones, but small ones can be far off, and in four salts with nearly degenerate d orbitals Fe's Mössbauer splittings were mostly 1.6 to 3 times too large."}, "notes": ["The gradients are for atoms at rest. Vzz is the tensor's principal value of largest size. A coupling is the size of eQVzz/h, for the isotope's tabulated quadrupole moment Q (Stone, IAEA, INDC(NDS)-0833, 2021). A site's number counts its element's sites in the structure's order.", "The gradients are those of the magnetic state, whose order, uneven filling of the orbitals or slight distortion can give a site a gradient or an asymmetry that the structure's symmetry forbids. Where it makes a site's atoms differ, the largest is given. An NQR line leaves out the hyperfine field of that order, which would split it.", "The remaining notes are on the crystal's structure and ground state.", "r²SCAN+rVV10 can choose the wrong magnetic order, or give one to a crystal that really has none."], "caution": "Some of these results are doubtful; see the notes after them.", "values": {"sites": {"Y1": {"Vzz_1e21_V_per_m2": -4.99, "asymmetry": 0.24}, "Y2": {"Vzz_1e21_V_per_m2": -8.93, "asymmetry": 0.39}, "Y3": {"Vzz_1e21_V_per_m2": -8.93, "asymmetry": 0.45}, "Rh": {"Vzz_1e21_V_per_m2": 20.4, "asymmetry": 0.09}, "Br1": {"Vzz_1e21_V_per_m2": -11.6, "asymmetry": 0.81, "Vzz_axis": "at 88° to its shortest bond (to Y)", "isotope": "79Br", "quadrupole_coupling_size_MHz": 86.6, "highest_NQR_line_MHz": 47.8}, "Br2": {"Vzz_1e21_V_per_m2": 2.91, "asymmetry": 0.49, "Vzz_axis": "at 66° to its shortest bond (to Y)", "isotope": "79Br", "quadrupole_coupling_size_MHz": 21.7, "highest_NQR_line_MHz": 11.3}, "Br3": {"Vzz_1e21_V_per_m2": -11.6, "asymmetry": 0.8, "Vzz_axis": "at 86° to its shortest bond (to Y)", "isotope": "79Br", "quadrupole_coupling_size_MHz": 86.6, "highest_NQR_line_MHz": 47.7}, "Br4": {"Vzz_1e21_V_per_m2": -6.41, "asymmetry": 0.17, "Vzz_axis": "at 89° to its shortest bond (to Y)", "isotope": "79Br", "quadrupole_coupling_size_MHz": 47.9, "highest_NQR_line_MHz": 24.1}, "Br5": {"Vzz_1e21_V_per_m2": 5.16, "asymmetry": 0.38, "Vzz_axis": "towards a neighbouring Y", "isotope": "79Br", "quadrupole_coupling_size_MHz": 38.5, "highest_NQR_line_MHz": 19.7}}}, "structure": {"cell": {"a": 7.239, "b": 8.975, "c": 9.097, "alpha": 108.78, "beta": 97.24, "gamma": 106.03}, "sites": [["Y", "2i", 0.0268, 0.7017, 0.9082], ["Y", "2i", 0.125, 0.0444, 0.7456], ["Y", "2i", 0.3741, 0.1426, 0.1839], ["Rh", "1a", 0, 0, 0], ["Br", "2i", 0.0896, 0.373, 0.8211], ["Br", "2i", 0.2011, 0.7302, 0.64], ["Br", "2i", 0.2666, 0.0885, 0.4654], ["Br", "2i", 0.3657, 0.4681, 0.278], ["Br", "2i", 0.4485, 0.8163, 0.088]], "relaxed_in": "r²SCAN+rVV10", "starting_structure": "a guess, made by putting other elements into another crystal's structure, and relaxing or resizing it with learned potentials"}, "ground_state": {"method": "r²SCAN+rVV10", "program": "dft", "energy_above_hull_meV_per_atom": 0, "magnetic_order": "ferromagnetic", "kind_of_order_is_decided_in_this_method": false}, "notes_on_the_results": {"notes": ["By Löwdin's projections, Br1's p orbital along the axis of Vzz holds 1.88 electrons, and the two across it 1.77 each on average; Br3's p orbital along the axis of Vzz holds 1.88 electrons, and the two across it 1.77 each on average; Br4's p orbital along the axis of Vzz holds 1.86 electrons, and the two across it 1.78 each on average. These counts move charge from anions to cations, so they compare only between sites with like neighbours, and to about 0.03 electron. In our tests an imbalance of under 0.2 electron followed the gradient poorly.", "Where the asymmetry is near 1, Vzz's sign and axis say little.", "The remaining notes are on the crystal's structure and ground state.", "The magnetic order is undecided, since a rougher run with opposed spins, which are slight within the atomic spheres, ended near or below parallel spins and wasn't followed up.", "In r²SCAN+rVV10, a gap as narrow as this crystal's is often half the real one, or less."]}, "run_times": {"this_property": ["r²SCAN+rVV10 single point with electric field gradients (17 atoms, 80 k-points, spin-polarised): 62 s on 16 vCPUs (AMD EPYC).", "r²SCAN+rVV10 single point (17 atoms, 80 k-points, spin-polarised): 85 s on 16 vCPUs (Intel Xeon).", "Together these used 39 vCPU-minutes."]}}